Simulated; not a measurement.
{"formula": "MnPtAl", "space_group": "P6_3/mmc", "property": "electric field gradients and quadrupole couplings", "method": {"name": "r²SCAN", "program": "dft", "known_error": "In our tests on 74 crystals, none a known magnet or with a U, 83 quadrupole couplings lay typically 10% from the measured ones, but small ones can be far off, and in four salts with nearly degenerate d orbitals Fe's Mössbauer splittings were mostly 1.6 to 3 times too large."}, "notes": ["The gradients are for atoms at rest. Vzz is the tensor's principal value of largest size. A coupling is the size of eQVzz/h, for the isotope's tabulated quadrupole moment Q (Stone, IAEA, INDC(NDS)-0833, 2021).", "Spin–orbit coupling is left out, which can move the gradients at and beside Pt. In our tests it moved some heavy elements' by next to nothing, and Bi's in Bi₂Se₃ by over half.", "The gradients are those of the magnetic state, whose order, uneven filling of the orbitals or slight distortion can give a site a gradient or an asymmetry that the structure's symmetry forbids. Where it makes a site's atoms differ, the largest is given. An NQR line leaves out the hyperfine field of that order, which would split it.", "The remaining notes are on the crystal's structure and ground state.", "r²SCAN can give a metal moments that are too large, or that the real one lacks, and can choose the wrong order.", "r²SCAN's large moments on Mn made several metals' volumes over 5% too large in our tests."], "caution": "Some of these results are doubtful; see the notes after them.", "structure": {"cell": {"a": 4.328, "c": 5.506}, "sites": [["Mn", "2a", 0, 0, 0], ["Pt", "2c", "1/3", "2/3", 0.25], ["Al", "2d", "1/3", "2/3", 0.75]], "relaxed_in": "r²SCAN", "starting_structure": "a calculated one from the Materials Project"}, "values": {"sites": {"Mn": {"Vzz_1e21_V_per_m2": -1.79, "asymmetry": 0.0, "isotope": "55Mn", "quadrupole_coupling_size_MHz": 14.3, "highest_NQR_line_MHz": 4.29}, "Pt": {"Vzz_1e21_V_per_m2": null}, "Al": {"Vzz_1e21_V_per_m2": 3.14, "asymmetry": 0.0, "Vzz_axis": "along c (towards a neighbouring Pt)", "isotope": "27Al", "quadrupole_coupling_size_MHz": 11.1, "highest_NQR_line_MHz": 3.33}}}, "ground_state": {"method": "r²SCAN", "program": "dft", "energy_above_hull_meV_per_atom": 0, "magnetic_order": "ferromagnetic"}, "notes_on_the_results": {"notes": ["In 10²¹ V/m², Vzz comes out as +22.2 (asymmetry 0.00) at Pt. That isn't given as a value, since it's what is left of large parts that cancel, on which our codes have disagreed.", "By Löwdin's projections, Al's p orbital along the axis of Vzz holds 0.76 electrons, and the two across it 0.94 each on average. These counts move charge from anions to cations, so they compare only between sites with like neighbours, and to about 0.03 electron. So small an imbalance says little about the gradient.", "At Mn, a coarser mesh of k-points may change the gradient by up to a quarter, or by 0.04 × 10²¹ V/m² where it is small."]}, "run_times": {"this_property": ["r²SCAN single point with electric field gradients, 2 runs (6 atoms, spin-polarised): 15 s (2,700 k-points) and 36 s (5,415 k-points) on 16 vCPUs.", "r²SCAN single point (6 atoms, 1,440 k-points, spin-polarised): 50 s on 4 vCPUs (Intel Xeon).", "Together these used 17 vCPU-minutes."]}}